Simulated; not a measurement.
{"formula": "MgGeO3", "space_group": "Pmma", "property": "band gap", "method": {"name": "HSE06, without phonons or spin–orbit coupling, but for the values that name the coupling", "program": "dft", "known_error": "In our tests on 31 oxides and halides of Zn, Cd, Ga, In, Ge, Sn or Sb, HSE06's gap was nearly always narrower than the measured one, by 0.55 eV on average."}, "notes": ["Coordinates of k are in the reciprocal axes of the conventional cell."], "caution": "The crystal's structure or ground state is in some doubt; see the notes after the results.", "structure": {"cell": {"a": 8.164, "b": 2.983, "c": 4.701}, "sites": [["Mg", "2a", 0, 0, 0], ["Ge", "2f", 0.25, 0.5, 0.4588], ["O", "2e", 0.25, 0, 0.6823], ["O", "4j", 0.0823, 0.5, 0.2365]], "relaxed_in": "r²SCAN", "starting_structure": "a calculated one from the Open Quantum Materials Database"}, "values": {"band_gap_eV": 3.96, "gap_type": "indirect", "valence_top_at": "zone-boundary point k = (0, 0.5, 0.5)", "conduction_bottom_at": "Γ", "least_direct_gap_eV": 4.53, "least_direct_gap_at": "Γ", "band_gap_with_spin_orbit_eV": 3.96}, "measured": ["Measured on MgGeO3 (Pbca): optical gap 5.68 eV (polycrystal, 295 K, diffuse reflectance)."], "ground_state": {"method": "r²SCAN", "program": "dft", "energy_above_hull_meV_per_atom": 81, "band_gap_eV": 2.81, "magnetic_order": "none"}, "notes_on_the_results": {"notes": ["Spin–orbit coupling doesn't change the gap in r²SCAN on this structure, and so is taken not to change HSE06's.", "The remaining notes are on the crystal's structure and ground state.", "The crystal lies 81 meV per atom above another structure of this formula, a measured one (COD 9000963) in space group C2/c."]}, "run_times": {"this_property": ["HSE06 single point with band energies (10 atoms, 96 k-points, bands at 1 k-point): 12 s on 16 vCPUs (AMD EPYC).", "r²SCAN+SOC single point with band energies (10 atoms, 80 k-points, with a search for the band edges over many further k-points): 7 s on 16 vCPUs (AMD EPYC).", "Together these used 5.1 vCPU-minutes.", "Of these, the runs added for a study of the band edges with spin–orbit coupling (methods run: r²SCAN+SOC) used 1.9 vCPU-minutes.", "A calculation may also rest on runs that weren't added for it."]}}